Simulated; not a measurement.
{"formula": "Sc6RuAl3", "space_group": "P2_1/m", "property": "Mössbauer parameters", "of": {"nucleus": "99Ru"}, "method": {"name": "r²SCAN", "program": "dft", "known_error": "In our tests its isomer shifts missed 11 measured ones by 0.06 mm/s on average, of a range of 1.9."}, "notes": ["The parameters are for atoms at rest. Velocities are for the γ ray of 89.4 keV. The coupling is eQVzz, for the excited level's tabulated quadrupole moment Q of +231 mb (Stone, IAEA, INDC(NDS)-0833, 2021).", "The hyperfine field rests on the calculated magnetic order, leaves out its orbital and dipolar parts, which can be as large, and isn't given as a value. In our tests on two oxides, with parallel spins, it was 0.9 and 2.9 times the measured one.", "The isomer shift is against Ru metal, from the density at the nucleus by a straight line that is fitted to the measured shifts of 11 sites. Four of those are complex ions, which we calculated in salts of our own choice. We haven't compared this nucleus's calculated couplings with measured ones.", "The gradients are those of the magnetic state, whose order, uneven filling of the orbitals or slight distortion can give a site a gradient or an asymmetry that the structure's symmetry forbids."], "caution": "The crystal's structure or ground state is in some doubt; see the notes after the results.", "structure": {"cell": {"a": 8.288, "b": 4.822, "c": 10.503, "beta": 109.31}, "sites": [["Sc", "2e", 0.0377, 0.25, 0.4169], ["Sc", "2e", 0.2706, 0.25, 0.0056], ["Sc", "2e", 0.3655, 0.25, 0.3373], ["Sc", "2e", 0.3994, 0.25, 0.6384], ["Sc", "2e", 0.6486, 0.25, 0.1834], ["Sc", "2e", 0.8241, 0.25, 0.8335], ["Ru", "2e", 0.5423, 0.25, 0.9062], ["Al", "2e", 0.1033, 0.25, 0.7195], ["Al", "2e", 0.7304, 0.25, 0.5277], ["Al", "2e", 0.9721, 0.25, 0.1223]], "relaxed_in": "r²SCAN", "starting_structure": "a calculated one from the Alexandria database"}, "values": {"sites": {"Ru": {"isomer_shift_mm_per_s": 0.02, "quadrupole_coupling_mm_per_s": -0.49, "Vzz_1e21_V_per_m2": -6.27, "asymmetry": 0.78, "Vzz_axis": "along b", "contact_hyperfine_field_T": null}}}, "ground_state": {"method": "r²SCAN", "program": "dft", "energy_above_hull_meV_per_atom": 33, "magnetic_order": "antiferromagnetic", "kind_of_order_is_decided_in_this_method": false}, "notes_on_the_results": {"notes": ["At Ru the calculation gives a contact hyperfine field of size 1.7 T.", "By Löwdin's projections, Ru's d orbitals hold 7.51 electrons, and dxy + dx²−y² − (dxz + dyz)/2 − dz² is −0.04, with z along the axis of Vzz. These counts move charge from anions to cations, so they compare only between sites with like neighbours, and to about 0.03 electron. A positive imbalance makes Vzz more positive, but uneven p orbitals, which aren't counted, often outweigh it.", "The remaining notes are on the crystal's structure and ground state.", "The magnetic order is undecided, since the lowest states are too close to rank with confidence. DFT often gives a metal weak moments that the real one lacks, so this one's may not be real."]}, "run_times": {"this_property": ["r²SCAN single point with electric field gradients, 2 runs (40 atoms, spin-polarised): 1.7 min (70 k-points) and 2.8 min (140 k-points) on 16 vCPUs (AMD EPYC).", "r²SCAN single point (40 atoms, 120 k-points, spin-polarised): 2.1 min on 16 vCPUs (AMD EPYC).", "Together these used 1.7 vCPU-hours."]}}